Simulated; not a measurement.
{"formula": "YVO2(SeO3)2", "space_group": "Aem2", "property": "vacancy", "of": {"defect": "V vacancy", "charge": 0}, "method": {"name": "r²SCAN supercell, relaxed in a fixed cell", "program": "dft", "known_error": "In 25 pure metals the vacancy's energy was 0.3 eV from the measured one on average and up to 1.1 eV off, and five vacancies other than O's in compounds with a gap were 0.2 to 1.1 eV too low; no alloy or metallic compound was checked, and of magnetic compounds only two oxides, whose O vacancies were 0.3 and 0.9 eV too high."}, "notes": ["Only the neutral defect was calculated, though in a crystal with a gap a charged one may cost less.", "The remaining notes are on the crystal's structure and ground state.", "The gap in r²SCAN is typically 20 to 30% too narrow, by our tests."], "structure": {"cell": {"a": 10.58, "b": 7.255, "c": 8.055}, "sites": [["Y", "4a", 0, 0, 0], ["V", "4b", 0.5, 0, 0.0095], ["Se", "4c", 0.2021, 0.25, 0.311], ["Se", "4c", 0.2738, 0.25, 0.8523], ["O", "4b", 0.5, 0, 0.2079], ["O", "4c", 0.1229, 0.25, 0.9269], ["O", "4c", 0.1375, 0.25, 0.5093], ["O", "4c", 0.4664, 0.25, 0.4711], ["O", "8d", 0.1122, 0.0697, 0.2433], ["O", "8d", 0.3242, 0.0626, 0.9665]], "relaxed_in": "r²SCAN", "starting_structure": "a measured one from the Crystallography Open Database"}, "values": {"formation_energy_with_its_atom_put_in_its_element_eV": null, "element_as": null, "change_of_net_moment_muB": null}, "ground_state": {"method": "r²SCAN", "program": "dft", "energy_above_hull_meV_per_atom": 14, "magnetic_order": "none"}, "notes_on_the_results": {"notes": ["Its energy isn't settled. The crystal itself has a lower form, into which the defect lets it relax. With the atom put back, the supercell of 96 atoms relaxes to 11 meV per atom under the crystal, or 1.01 eV in all. There V has moved furthest, by 0.17 Å, and to within 0.1 Å the space group is Pca2_1. In a supercell of 96 atoms that repeats every 10.8 Å, the calculation gave 11.41 eV for the vacancy, against bcc V (space group Im-3m). The vacancy is set against the supercell relaxed without it, which lies 1.01 eV under the undistorted crystal. The cell's net moment changed by 1.00 μB. A lone vacancy's energy in this crystal may be very different, so nothing here counts as a value. A learned potential (PET-OMat) finds the crystal itself ready to distort, as DFT does, so DFT started from the undistorted crystal. There was no general search for other minima, and one may be lower. Nine further starting structures for DFT had a new bond or two between the vacancy's anions, or one anion moved into the empty site. One of the first kind gave the lowest form. Its lead over the other forms may include the crystal's own gain."]}, "run_times": {"this_property": ["The learned potential PET-OMat, relaxations of a supercell with a vacancy (95 atoms, 1 defect position): 2.0 min on 16 vCPUs (Intel Xeon).", "r²SCAN relaxation in a fixed cell, 21 runs (9 k-points): from 77 s (96 atoms, 8 steps) to 6.6 min (95 atoms, 42 steps) on 16 vCPUs, summing to 65 min.", "r²SCAN single point, 21 runs: from 50 s (95 atoms, 9 k-points, spin-polarised) to 2.3 min (95 atoms, 16 k-points, spin-polarised) on 16 vCPUs (AMD EPYC), summing to 25 min.", "r²SCAN single point, 2 runs (24 atoms): 17 s (36 k-points) and 26 s (64 k-points) on 4 vCPUs (AMD EPYC).", "Together these used 24 vCPU-hours.", "Its runs, timed or not, include those on the perfect crystal, but not any shared ones behind its element's energy."]}}